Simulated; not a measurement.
{"property": "XPS core-level shifts at a defect", "host": "zinc-blende InP", "formula": "InP", "space_group": "F-43m", "defect": "Se on a site of P next to a vacancy of In", "symbol": "Se_P–v_In(-2)", "charge": -2, "series": ["Core-level shifts of Se in zinc-blende InP", "Core-level shifts of the host's atoms around a guest on a site of P next to a vacancy of In in zinc-blende InP"], "method": "Every value is calculated by DFT, and not measured, in the plane-wave PAW program VASP 6.6.1. The cell has 216 sites, on a lattice from r²SCAN in our DFT code, with one mean-value k-point, a cutoff of 320 eV and the PAW files In, P_GW and Se_GW. The In that gets a hole has In_d instead, whose d shell is in the valence, both with the hole and without, but not in the relaxation or the table of atoms. The start is the lowest state of this charge in an earlier search of many sites, shapes and spins, in r²SCAN and HSE06. Its relaxation is in the meta-GGA r²SCAN, as a closed shell. That state's bonds, charges and core levels are used to choose at most three atoms, within 5.5 Å of the defect. On that structure, r²SCAN, the screened hybrid HSE06 and the GGA PBEsol give each one's binding energy as the difference of two total energies (ΔSCF), without and with a whole core hole. Its electron leaves the cell, the valence electrons relax, and the atoms and the other core electrons are held. The hole has no spin, and there is no spin–orbit coupling. Such an energy holds a constant of the PAW file, so only its shift is given, from a reference in the same supercell. Our own code aligns each cell with the perfect one by its far atoms' core levels, and takes out the potential of a charged defect's images, as Kumagai and Oba's point charges (Phys. Rev. B 89, 195205) in the crystal's calculated static permittivity. Bader charges are from critic2, with the smooth valence density summed in the whole density's basins, so they can differ from all-electron ones. The warm-ups start from neutral atoms' density, which in a charged cell draws a harmless warning from VASP's mixer (BRMIX).", "definitions": "A positive shift is to a higher binding energy. It's that between two peaks of one sample, with one Fermi level, in the limit of few defects. A defect that moves the Fermi level also moves all the peaks together, which isn't counted. A charged defect's own potential is counted, with no screening by free carriers or by a nearby defect of the other sign. The initial-state part is from the Kohn–Sham core level in the ground state, and the screening part is the rest, which is negative where the electrons screen the hole better than at the reference. The final state is the one that an SCF with a closed shell reached, and there are no satellites, widths or intensities. Few atoms lie beside a dilute defect, so a shift doesn't show that its peak could be seen. A small v is a vacancy.", "lab_check": "This method missed its lab check, whose mark was a mean miss of 25%. On 36 shifts of a host's atom with one or two known bonds changed, r²SCAN's mean miss was 0.63 eV, or 56% of the measured shifts' mean size (59% in HSE06 and 52% in PBEsol). Of the 34 that were measured at 0.3 eV or more, it gave 33 the right sign and 1 almost no shift, but it gave the smaller shift of Si–H in silicon the wrong sign. All are lines of O, C, Si, Ge or As, so no metal's line was checked, and none was measured at a lone defect in a bulk crystal. They are of the same bond at a surface, at an interface or in a film, where its strain, screening and charge differ. Our shift was too large in 13 of the 14 where our defect was charged (mostly O–H), and too small in 15 of the 22 where it was neutral. On 6 shifts between two forms of a guest, mostly in heavily doped or implanted samples, r²SCAN's mean miss was 2.55 eV (89%), with every sign right. Most of that miss is from two shifts in SiO₂ between forms of opposite charge, which it made about 2.5 times too large.", "known_error": "In our tests in r²SCAN, a cell about twice as large moved 35 shifts at 16 charged defects by a mean 0.02 eV (1.5% of their mean size) and at most 0.08, and 12 shifts at 6 neutral ones by a mean 0.04 eV (6%) and at most 0.15, at a deep defect in silicon. A cutoff of 600 eV with harder PAW files for the light elements moved 20 shifts by a mean 0.01 eV (0.7%). Like atoms' core levels in the perfect cells differ by up to 0.04 eV, and mostly by under 0.01, so a shift of under 0.1 eV means little. Searching 61 defects again, with three times the random moves, found a lower state at 7 of their 183 stable charges (4%).", "notes": ["With one k-point, atoms that should be alike beside a deep defect in silicon can differ in their places and shifts, and the most shifted of them is the one given. This host's narrow gap probably gives it the same error.", "In our tests on a few gas molecules, the frozen core of this PAW file for P made P 2p shifts about 8% larger than all-electron ΔSCF's in PySCF."], "lines": [{"line": "Se 3d", "atom": "Se1", "which": "the defect's own Se", "neighbours_in_r²SCAN": "3 In at 2.65 Å", "Bader_charge_in_r²SCAN_e": -0.67, "against": "the line of Se_P(+1) in the same crystal", "shift_eV": {"r²SCAN": -1.18, "HSE06": -1.21, "PBEsol": -1.09}, "agreement_between_methods": "The three methods agree on the sign. They span 0.12 eV, or 10% of their mean size.", "parts_in_r²SCAN_eV": {"initial_state": -1.19, "screening": 0.01}, "alignment_and_images_included_in_r²SCAN_eV": -0.57, "reference_sites_in_r²SCAN": [{"neighbours": "4 In at 2.72 to 2.73 Å", "Bader_charge_e": -0.77}]}, {"line": "In 3d", "atom": "In5", "which": "the In whose bonds the defect changes most, or one of several such, which is on or near a site of its own, 2.6 Å from the nearest part of the defect", "neighbours_in_r²SCAN": "3 P at 2.55 to 2.56 Å and 1 Se at 2.65 Å", "Bader_charge_in_r²SCAN_e": 0.85, "against": "the line of In in the perfect crystal", "shift_eV": {"r²SCAN": -0.23, "HSE06": -0.23, "PBEsol": -0.24}, "agreement_between_methods": "The three methods agree on the sign. They span 0.01 eV, or 4% of their mean size.", "parts_in_r²SCAN_eV": {"initial_state": -0.26, "screening": 0.03}, "alignment_and_images_included_in_r²SCAN_eV": -0.38, "reference_sites_in_r²SCAN": [{"neighbours": "4 P at 2.56 Å", "Bader_charge_e": 0.82}]}, {"line": "P 2p", "atom": "P2", "which": "the P whose bonds the defect changes most, or one of several such, which is on or near a site of its own, 2.2 Å from the nearest part of the defect", "neighbours_in_r²SCAN": "3 In at 2.52 to 2.53 Å", "Bader_charge_in_r²SCAN_e": -0.66, "against": "the line of P in the perfect crystal", "shift_eV": {"r²SCAN": -1.03, "HSE06": -1.06, "PBEsol": -0.93}, "agreement_between_methods": "The three methods agree on the sign. They span 0.13 eV, or 13% of their mean size.", "parts_in_r²SCAN_eV": {"initial_state": -0.99, "screening": -0.04}, "alignment_and_images_included_in_r²SCAN_eV": -0.38, "reference_sites_in_r²SCAN": [{"neighbours": "4 In at 2.56 Å", "Bader_charge_e": -0.82}]}], "structure_in_r²SCAN": {"shape": "One Se lies on a 4-fold site of P, with 3 In at 2.65 Å. A 4-fold site of In is empty, 2.38 Å from the Se.", "largest_force_eV_per_Å": 0.03, "triplet_above_the_closed_shell_at_this_structure_and_k_point_eV": 1.51, "references": {"Se_P(+1)": "One Se lies on a 4-fold site of P, with 4 In at 2.72 to 2.73 Å."}, "primitive_cell_Å": ["2.9534 -2.9534 0.0000", "-2.9534 0.0000 -2.9533", "2.9534 2.9534 0.0000"], "supercell_matrix": [[-3, -6, -3], [-3, 0, 3], [-3, 0, -3]], "nearest_image_Å": 17.7}, "run_times": ["r²SCAN relaxation in VASP, with core levels and a triplet's single point, 2 runs (215 to 216 atoms): 1,105 to 1,440 s each on 16 vCPUs (Intel Xeon).", "r²SCAN relaxation of the perfect cell in VASP, with core levels (216 atoms): 286 s on 16 vCPUs (Intel Xeon).", "r²SCAN single point in VASP, and its Bader charges in critic2, 3 runs (215 to 216 atoms): 446 to 560 s each on 16 vCPUs (AMD EPYC, Intel Xeon).", "r²SCAN single points without a core hole and with each, in VASP, from a semilocal warm-up, 5 runs (215 to 216 atoms): 763 to 1,942 s each on 16 vCPUs (AMD EPYC).", "HSE06 single point without a core hole, in VASP, from a semilocal warm-up, 5 runs (215 to 216 atoms): 2,038 to 2,908 s each on 16 vCPUs (AMD EPYC, Intel Xeon).", "HSE06 single point with a core hole, in VASP, from a semilocal warm-up, 6 runs (215 to 216 atoms): 1,740 to 2,790 s each on 16 vCPUs (AMD EPYC, Intel Xeon).", "PBEsol single points without a core hole and with each, in VASP, from a semilocal warm-up, 5 runs (215 to 216 atoms): 291 to 674 s each on 16 vCPUs (AMD EPYC, Intel Xeon).", "PBEsol single point without a core hole, in VASP, from a semilocal warm-up (216 atoms): 126 s on 16 vCPUs (Intel Xeon)."]}